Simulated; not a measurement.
{"formula": "La12Ni6Ag", "space_group": "Im-3", "property": "relaxed structure and formation energy", "method": {"name": "r²SCAN", "program": "dft", "known_error": "On alloys and other crystals with few anions or none in our tests, it missed measured formation enthalpies by 0.05 eV per atom and volumes by 1.5% on average. Its competing phases and elements may have used any of our builds. Put on one zero, their energies agreed within 0.13 meV per atom in nine of ten, but about one magnetic run in fifty ended in another state."}, "notes": ["A learned potential took the relaxation's first steps, and DFT finished it. No distortion of lower symmetry was looked for, except any that an order of spins or orbitals brings, so the crystal may be unstable against one.", "The hull is built from a list of measured and predicted phases of these elements, in the same method. Most of those were relaxed by a learned potential and then loosely by DFT, which in a few left the potential's cell as it was.", "In our tests the cohesive energies of 22 transition metals missed by 0.4 eV per atom on average, and a compound carries its elements' errors in proportion.", "The states at the Fermi level are averaged over about 0.1 eV.", "The formation energy is relative to double hcp La, ferromagnetic fcc Ni and fcc Ag.", "Our list of phases has no other structure of this formula, so none was compared."], "values": {"formation_energy_eV_per_atom": -0.23, "energy_above_hull_meV_per_atom": 0, "cohesive_energy_eV_per_atom": 4.33, "band_gap_eV": 0.0, "states_at_fermi_level_per_eV_per_atom": 0.94, "unenhanced_sommerfeld_coefficient_mJ_per_K2_per_mol_of_atoms": 2.22, "density_g_per_cm3": 6.76, "volume_Å3_per_atom": 27.51, "magnetic_order": "none", "dimensions_of_bonding": 3, "is_polar": false, "nearest_neighbours_Å": {"Ni–Ni": 2.58, "La–Ni": 2.73, "La–Ag": 3.65}, "neighbours": {"La": "3 Ni (1 at 2.73 and 2 at 2.98 Å), 1 Ag at 3.65 Å and 10 La (1 at 3.72, 4 at 3.75 and 5 at 3.87 Å) [1 more Ni at 3.71 Å]", "Ni": "1 Ni at 2.58 Å and 6 La (2 at 2.73 and 4 at 2.98 Å)", "Ag": "12 La at 3.65 Å [icosahedron]"}, "lowest_mixture_of_other_formulas": [{"formula": "La7Ni3", "space_group": "P6_3mc", "share_of_atoms": 0.702, "formation_energy_eV_per_atom": -0.2, "structure_is_from": "the Materials Project"}, {"formula": "La4Ni2Ag3", "space_group": "P2/m", "share_of_atoms": 0.158, "formation_energy_eV_per_atom": -0.289, "structure_is_by_analogy": true}, {"formula": "LaNi", "space_group": "Cmcm", "share_of_atoms": 0.14, "formation_energy_eV_per_atom": -0.264, "structure_is_from": "the Materials Project"}], "energy_above_that_mixture_meV_per_atom": -7}, "structure": {"cell": {"a": 10.149}, "sites": [["La", "24g", 0, 0.1834, 0.3092], ["Ni", "12e", 0.127, 0, 0.5], ["Ag", "2a", 0, 0, 0]], "relaxed_in": "r²SCAN", "before_relaxation": {"source": "a calculated one from the Alexandria database", "space_group": "Im-3", "cell": {"a": 10.185}, "sites": [["La", "24g", 0, 0.1837, 0.3086], ["Ni", "12e", 0.126, 0, 0.5], ["Ag", "2a", 0, 0, 0]]}}, "notes_on_the_results": {"notes": ["The relaxed crystal is itself among the listed phases, one from Alexandria.", "No lower state came from starting with parallel or opposed spins."]}, "run_times": {"relaxation_and_ground_state": ["The learned potential PET-OMat, first guess at the structure, which DFT may not use (19 atoms): 8 s on 4 vCPUs (AMD EPYC).", "r²SCAN single point, 11 runs: from 14 s (19 atoms, 4×4×4 k-mesh, light settings) to 5.0 min (19 atoms, 4×4×4 k-mesh, spin-polarised, light settings) on 4 vCPUs, summing to 15 min.", "r²SCAN relaxation (19 atoms, 5×5×5 k-mesh, 4 steps): 29 s on 4 vCPUs (AMD EPYC 9R45).", "r²SCAN single point with band energies (19 atoms, 5×5×5 k-mesh, bands at 35 k-points): 78 s on 4 vCPUs (Intel Xeon 6975P-C).", "Together these used 66 vCPU-minutes."]}}